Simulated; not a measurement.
{"material": "amorphous B₅₁N₄₁H₈ at 2.849 g/cm³", "nominal_atomic_percent": {"B": 51.0, "H": 8.0, "N": 41.0}, "how_its_cells_were_made": "Learned potentials (NEPs) cooled 6 melts of about 105 atoms (starting temperature 4000 K) at 35 to 560 K/ps, at the stated density. Of several coolings of each, the amorphous one of lowest energy was annealed by the learned potential PET-MAD. The amorphous ones were 3 from NEP89. VASP, in r²SCAN+rVV10 without spin, then relaxed each glass's atoms at 0 K. Springs hindered gas molecules from forming while it was hot. The density is an input. So fast a quench leaves far more dangling bonds than a real film has, and the composition may really crystallise or unmix.", "cell": "Number 1 of 3. One cell's values scatter about the glass's.", "atoms_in_the_cell": {"B": 53, "H": 8, "N": 43}, "structure": {"method": "A learned potential's quench, last relaxed in r²SCAN+rVV10 by our DFT code.", "cubic_cell_side_angstrom": 8.835, "positions_angstrom": {"B": [[2.97, 8.82, 1.45], [4.89, 7.13, 4.92], [6.15, 3.57, 2.29], [0.52, 4.93, 5.72], [5.09, 4.6, 4.59], [1.5, 4.97, 2.08], [8.83, 7.19, 6.78], [7.77, 7.22, 2.24], [8.75, 3.17, 2.58], [3.07, 1.98, 4.55], [1.03, 1.01, 3.43], [0.34, 8.63, 1.26], [4.01, 6.55, 2.24], [5.61, 6.11, 2.4], [6.85, 5.81, 5.79], [3.23, 4.99, 0.44], [5.08, 2.16, 3.88], [4.61, 1.79, 1.03], [1.78, 1.51, 8.57], [2.7, 6.49, 0.94], [6.0, 1.28, 7.95], [2.92, 5.93, 3.71], [2.77, 3.92, 6.17], [1.07, 3.68, 0.58], [6.93, 4.41, 7.86], [1.55, 1.68, 5.91], [2.72, 8.31, 4.59], [2.35, 6.29, 6.75], [6.71, 8.28, 6.16], [4.02, 7.16, 8.29], [4.58, 5.96, 3.83], [2.6, 2.56, 2.01], [8.51, 2.42, 7.68], [8.22, 3.43, 5.83], [5.43, 8.58, 2.96], [8.44, 5.83, 4.4], [1.22, 7.33, 2.91], [6.54, 6.66, 8.18], [7.84, 5.31, 1.56], [8.63, 4.19, 4.3], [5.08, 3.51, 8.76], [1.87, 8.33, 7.95], [7.29, 1.37, 3.27], [4.67, 0.52, 5.77], [4.73, 2.89, 6.4], [8.25, 0.02, 7.98], [4.64, 5.26, 7.14], [8.11, 0.94, 5.48], [5.47, 8.16, 1.09], [1.46, 3.56, 3.97], [8.67, 6.83, 0.9], [6.97, 4.1, 4.75], [7.19, 1.42, 0.96]], "H": [[6.94, 1.26, 5.52], [8.0, 0.43, 1.48], [2.87, 3.33, 7.22], [3.28, 1.23, 7.21], [3.62, 3.51, 3.36], [5.21, 8.3, 7.4], [8.33, 7.88, 4.05], [6.61, 4.11, 0.12]], "N": [[7.97, 7.21, 8.34], [5.62, 0.24, 6.87], [7.52, 1.38, 8.3], [8.42, 0.88, 3.97], [6.57, 5.03, 2.03], [4.21, 8.22, 2.15], [6.24, 5.54, 7.21], [2.93, 7.9, 0.16], [0.12, 4.32, 1.6], [4.44, 1.86, 5.37], [4.41, 4.24, 5.94], [1.26, 2.42, 2.81], [5.88, 0.98, 3.46], [4.06, 8.29, 5.11], [2.05, 0.8, 4.61], [0.75, 0.18, 8.73], [7.44, 2.43, 2.18], [8.55, 7.04, 3.49], [1.86, 5.07, 6.22], [5.1, 3.08, 1.33], [2.07, 4.76, 3.41], [5.39, 7.24, 8.79], [5.7, 0.82, 0.69], [1.37, 8.76, 2.31], [0.08, 2.01, 6.17], [5.83, 3.48, 3.85], [0.87, 2.64, 8.57], [2.29, 1.02, 7.23], [6.25, 7.18, 5.44], [3.64, 2.48, 3.24], [2.38, 3.98, 1.19], [6.36, 7.6, 2.27], [1.31, 6.42, 1.59], [4.3, 4.62, 8.44], [2.18, 2.94, 5.21], [7.91, 3.7, 7.27], [3.03, 1.47, 0.97], [1.43, 7.32, 7.03], [8.12, 8.53, 6.48], [5.25, 2.53, 7.67], [3.77, 6.49, 7.06], [2.18, 7.17, 3.99], [8.38, 6.06, 5.91]]}}, "density": {"method": "It's an input.", "g_per_cm3": 2.85}, "pressure": {"method": "The static pressure at that density, in r²SCAN+rVV10 by our DFT code.", "known_error": "It was within 1.5 GPa of VASP's in 19 films. It depends on the quench, and isn't a prediction of a deposited film's stress.", "gpa": 6.5}, "thermal_conductivity": {"method": "Calculated by the harmonic theory of Allen and Feldman, in r²SCAN+rVV10 without spin, by our plane-wave PAW DFT code. That relaxed the cell's atoms again at its volume, to 0.003 eV/Å, and found its force constants by perturbation theory, at 500 eV and the k-point (¼, ¼, ¼). They were interpolated to 4×4×4 wavevectors, with the long-ranged forces of the Born charges. A mode's diffusivity sums its couplings to the others by the heat flux, and we gave that sum's delta function a Gaussian's standard deviation of 2.4 meV, which is four spacings of the lower half of the modes. The modes have Bose–Einstein statistics, and the structure is frozen at every temperature. Anharmonicity, the long free paths of sound waves, any electrons' heat and a film's interfaces are left out.", "known_error": "It failed its check, and can read far too low. For 17 films of silicon nitride, silicon and carbon at room temperature, it gave a median 0.7 of the measured value, and 0.4 to 1.0 for eight in ten. It told them apart no better than one constant does. Hydrogenated silicon came out at a third of the measured value, and a bulk diamond-like carbon at under a tenth. Three carbon films read 0.8 to 1.5 at room temperature, and 0.4 to 0.9 at 100 K.", "cautions": ["Some of these results are doubtful; see the notes after them."], "at_300_k_w_per_m_k": 2.02, "along_x_y_and_z_at_300_k_w_per_m_k": [2.19, 2.19, 1.69], "by_temperature_w_per_m_k": {"100 K": 0.479, "150 K": 0.907, "200 K": 1.33, "250 K": 1.71, "300 K": 2.02, "400 K": 2.48, "500 K": 2.79, "600 K": 2.99}, "notes_on_the_results": {"cautions": ["In this cell, the Bragg reflections are near or over our limit for a glass, so there may be some crystalline order.", "In this cell, halving or doubling the Gaussian changes the value at 300 K by 11%.", "In this cell, halving or doubling the Gaussian changes the value at 100 K by 36%."]}}, "dielectric_response": {"method": "Perturbation theory in r²SCAN+rVV10 by our DFT code, on a shifted 2×2×2 mesh, with the ions' part from the harmonic modes at Γ. One soft mode can dominate that part in a cell.", "known_error": "These weren't checked against measurements, and defect levels in a quenched cell's gap can inflate them. In 16 cells the electronic constant was a median 7% above that of a method in VASP, and the static one 11%.", "electronic_dielectric_constant": 6.16, "static_dielectric_constant": 10.3, "mean_born_charges_e": {"B": 1.75, "H": 0.01, "N": -2.16}}, "notes_on_the_results": {"remarks": ["3 of the 6 melts ended with crystallites or stacked layers, and are left out."]}, "run_times": ["r²SCAN+rVV10 relaxation, perturbation theory with a field and Allen–Feldman sums in our DFT code (104 atoms): 350 s on 16 vCPUs (AMD EPYC)."]}